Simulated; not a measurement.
{"material": "amorphous Hf₄₂La₃₁Al₁₅Zr₁₂ oxide", "nominal_atomic_percent": {"Al": 5.42, "Hf": 15.16, "La": 11.19, "O": 63.9, "Zr": 4.33}, "how_its_cells_were_made": "The learned potential PET-MAD-S 1.6 cooled 6 melts of about 99 atoms (starting temperature 4100 to 4500 K) at 90 to 99 K/ps, with its pressure corrected to DFT's, to 45% of their starting temperature, and then to 300 K in a few ps. VASP, in r²SCAN+rVV10 without spin, then relaxed each glass's atoms and volume at 0 K. Springs kept the hot anions from pairing. So fast a quench leaves more disorder than a real glass has, and the composition may really crystallise or unmix.", "cells": 6, "density": {"method": "The volume that VASP's r²SCAN+rVV10 gave after the learned potential's quench.", "known_error": "It was 4% from the measured density (root mean square) in 45 oxide glasses and dense films.", "g_per_cm3": 7.14}, "thermal_conductivity": {"method": "Calculated by the harmonic theory of Allen and Feldman, in r²SCAN+rVV10 without spin, by our plane-wave PAW DFT code. That relaxed each cell's atoms again at its volume, to 0.003 eV/Å, and found its force constants by perturbation theory, at 500 eV and Γ. They were interpolated to 4×4×4 wavevectors, with the long-ranged forces of the Born charges. A mode's diffusivity sums its couplings to the others by the heat flux, and we gave that sum's delta function a Gaussian's standard deviation of 1 to 1.1 meV, which is four spacings of the lower half of the modes. The modes have Bose–Einstein statistics, and the structure is frozen at every temperature. Anharmonicity, the long free paths of sound waves, any electrons' heat and a film's interfaces are left out.", "known_error": "It usually reads low, and it failed its check on films. For about 55 bulk oxide glasses at room temperature, it gave a median 0.8 of the measured value, and 0.65 to 1.1 for eight in ten. About a quarter of those were measured as diffusivities, which we multiplied by our own heat capacities. For 19 oxide and nitride films the median was 0.8 too, but that range was 0.5 to 1.6, and it predicted the changes between one laboratory's films no better than assuming none. In–Zn and In–Ga–Zn oxides read 0.45 to 0.75, and no oxide of Hf or Zr could be checked. Other temperatures are nearly unchecked, and the cold values can be much lower still, as Si₃N₄'s was at 100 K.", "numerical_tests": "In tests on three to fourteen oxide cells each, other k-points, a higher cutoff or HSE06 moved the value at 300 K by under 2%. Twice the atoms moved Al₂O₃'s by 2%, and SiO₂'s by −1 ± 8%. VASP's force constants, with our own sum, agreed within 3% in two cells.", "at_300_k_w_per_m_k": 0.78, "its_standard_error_over_the_cells": 0.007, "by_cell_at_300_k_w_per_m_k": {"1": 0.795, "2": 0.802, "3": 0.768, "4": 0.76, "5": 0.771, "6": 0.784}, "thermal_diffusivity_at_300_k_mm2_per_s": 0.331, "by_temperature_w_per_m_k": {"100 K": 0.39, "150 K": 0.538, "200 K": 0.648, "250 K": 0.725, "300 K": 0.78, "400 K": 0.848, "500 K": 0.885, "600 K": 0.907}}, "minimum_thermal_conductivity": {"method": "Cahill and Pohl's formula, for comparison, with the speeds of sound from Voigt's averages of VASP's r²SCAN+rVV10 elastic constants. For those a learned potential proposed how the ions follow a strain.", "known_error": "For about 75 oxides and nitrides, the value at 300 K was a median 1.0 times the measured one, and 0.7 to 1.6 for eight in ten. Such cells' Young's moduli average about a fifth under the measured ones, so the speeds are probably a tenth low.", "longitudinal_and_transverse_speeds_km_per_s": [4.78, 2.5], "at_300_k_w_per_m_k": 0.87, "at_high_temperature_w_per_m_k": 0.96}, "thermodynamics": {"method": "Our harmonic sums over the same r²SCAN+rVV10 modes of our DFT code, at constant volume.", "known_error": "They weren't checked against measurements. They leave out anharmonicity, expansion, the glass transition and the configurational entropy.", "heat_capacity_j_per_g_k": {"100 K": 0.144, "150 K": 0.212, "200 K": 0.264, "250 K": 0.302, "300 K": 0.33, "400 K": 0.365, "500 K": 0.385, "600 K": 0.397}, "vibrational_entropy_at_300_k_j_per_k_and_mole_of_atoms": 21.1, "zero_point_energy_mev_per_atom": 65.1}, "vibrations": {"method": "Our sums over the same harmonic r²SCAN+rVV10 modes and Allen–Feldman diffusivities of our DFT code, with the cells pooled. A participation ratio is 1 where all atoms share a mode's energy equally.", "known_error": "They weren't checked against measurements. In four cells of various glasses, VASP's wavenumbers agreed within about 5 cm⁻¹ (root mean square). So small a cell describes the lowest band poorly, and overstates a localised mode's participation ratio.", "columns": ["per cent of the modes", "their mean diffusivity in mm²/s", "per cent of the conductivity at 300 K", "their mean participation ratio at Γ", "per cent of the infrared intensity at Γ, by the Born charges of every cell"], "by_wavenumber_per_cm": {"0 to 50": [2.1, 0.767, 6.2, 0.14, 0.2], "50 to 100": [9.1, 0.452, 16.0, 0.22, 1.3], "100 to 150": [10.2, 0.375, 14.6, 0.27, 2.7], "150 to 200": [9.1, 0.306, 10.3, 0.35, 4.9], "200 to 250": [8.2, 0.262, 7.6, 0.38, 8.9], "250 to 300": [8.0, 0.283, 7.7, 0.38, 12.2], "300 to 350": [7.6, 0.301, 7.3, 0.37, 14.5], "350 to 400": [7.3, 0.323, 7.1, 0.35, 11.7], "400 to 450": [6.8, 0.318, 6.1, 0.34, 10.1], "450 to 500": [6.6, 0.303, 5.2, 0.32, 8.0], "500 to 550": [5.9, 0.283, 4.0, 0.3, 7.2], "550 to 600": [4.6, 0.296, 3.0, 0.27, 5.1], "600 to 650": [3.5, 0.28, 1.9, 0.24, 3.3], "650 to 700": [3.5, 0.237, 1.5, 0.21, 3.1], "700 to 750": [2.9, 0.196, 0.9, 0.17, 2.4], "750 to 800": [2.3, 0.148, 0.5, 0.13, 1.9], "800 to 850": [1.6, 0.105, 0.2, 0.07, 1.6], "850 to 900": [0.4, 0.104, 0.0, 0.03, 0.5], "900 to 950": [0.3, 0.027, 0.0, 0.02, 0.4], "950 to 1000": [0.1, 0.032, 0.0, 0.02, 0.1]}}, "dielectric_response": {"method": "Perturbation theory in r²SCAN+rVV10 by our DFT code, on a shifted 2×2×2 mesh, with the ions' part from the harmonic modes at Γ. One soft mode can dominate that part in a cell, so these are medians over every cell.", "known_error": "These weren't themselves checked against measurements. In 356 oxide cells both constants were a median 2% above those of a method in VASP, whose static constant erred by about 25% against measured oxides. That one was 1.6 to 1.8 times too high for five of nine films with much La or Zr, and only 0.4 to 0.6 of the four highest measured constants, those of Nb₂O₅, SrTa₂O₆, LaLuO₃ and a bismuth borate.", "electronic_dielectric_constant": 4.13, "static_dielectric_constant": 21.0, "mean_born_charges_e": {"Al": 2.88, "Hf": 4.83, "La": 4.18, "O": -2.47, "Zr": 4.97}}, "run_times": ["r²SCAN+rVV10 relaxation, perturbation theory with a field and Allen–Feldman sums in our DFT code, 6 runs (97 to 102 atoms): 618 to 793 s each on 16 vCPUs (AMD EPYC)."]}